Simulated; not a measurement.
{"formula": "Cd3ZnO4", "space_group": "Pmn2_1", "property": "point defect", "of": {"defect": "interstitial Cd"}, "method": {"name": "DD-RSH-CAM supercell at one k-point, with the atoms held where r²SCAN left them after a search in PBEsol, and corrected for its size", "program": "VASP 6.6.1, with our DFT code for the band gap and the permittivities, and pydefect 0.10.1 for the correction"}, "notes": ["Only its likeliest places were calculated, so a lower one may have been missed. Only the nearest neighbours are listed, so longer bonds may be left out.", "The remaining notes are on the crystal's structure and ground state.", "The gap of an oxide of Zn, Cd, In or tetravalent Sn in r²SCAN is often half the real one."], "caution": "Some of these results are doubtful; see the notes after them.", "structure": {"cell": {"a": 7.052, "b": 6.117, "c": 5.57}, "sites": [["Cd", "2a", 0, 0.1581, 0], ["Cd", "4b", 0.2477, 0.3307, 0.498], ["Zn", "2a", 0, 0.8292, 0.4963], ["O", "2a", 0, 0.1361, 0.6028], ["O", "2a", 0, 0.8259, 0.1433], ["O", "4b", 0.233, 0.6771, 0.6003]], "relaxed_in": "r²SCAN", "starting_structure": "a calculated one from the Alexandria database"}, "values": {"host_band_gap_eV": 1.91, "stable_charges": [2, 1, 0], "further_charges_may_be_stable": true, "transition_levels": [{"charges": "+2/+1", "above_valence_band_eV": 1.86, "below_conduction_band_eV": 0.05, "kind": "shallow donor"}, {"charges": "+1/0", "above_valence_band_eV": 1.9, "below_conduction_band_eV": 0.01, "kind": "shallow donor"}]}, "ground_state": {"method": "r²SCAN", "program": "our DFT code", "energy_above_hull_meV_per_atom": 62, "magnetic_order": "none"}, "notes_on_the_results": {"notes": ["Those differ slightly, which adds to the error of any difference between the runs, and can by itself fail a check.", "Charges from +2 to 0 were calculated, in a supercell of 64 atoms whose images lie 10.9 Å apart. There, at one mean-value k-point, away from Γ, VASP relaxed six defect structures with PBEsol, and then, with r²SCAN, the best at each charge that the defect held. A relaxation stops, often at its first step in the second functional, once it is predicted to gain under 4 meV more in the first or 8 meV in the second, and that gain is counted. One that runs out of steps may have up to 50 meV left. The size correction (after Kumagai and Oba) uses a static permittivity of 10.8 to 11.8 by axis, from our DFT code's perturbation theory with r²SCAN. That functional gives this crystal a direct gap of only 0.27 eV, so the permittivity is a rough one, from a coarse k-mesh that avoids the points of high symmetry.", "VASP then ran DD-RSH-CAM on two of the defect's structures and on the perfect cell, with the atoms held. Those are the states that were stable in r²SCAN or might become so, and the hybrid hasn't tested any other charge. The valence-band top is the perfect cell's highest level, moved by r²SCAN's step from its k-point to the true top, and the gap of 1.9 eV is DD-RSH-CAM's by our DFT code. DD-RSH-CAM's share of exact exchange falls from 100% at short range to 14% at long range, which is the inverse of the crystal's electronic permittivity, and is half way between at 0.4 Å.", "As the Fermi level rises through the gap, the defect's charge goes from +2 to +1, then 0. (+2/+1) is shallow: no deeper state of its electron was found, and a hydrogen-like model with a calculated band mass of 0.11 free-electron masses binds it by roughly 0.046 eV. (+1/0) is shallow: no deeper state of its electron was found, and a hydrogen-like model with a calculated band mass of 0.11 free-electron masses binds it by roughly 0.012 eV. No negative state was found to be stable in the gap.", "Counting from the valence-band top, the study from r²SCAN's energies, in HSE06's gap of 1.3 eV, has (+2/+1) shallow, about 0.046 eV from the conduction-band bottom by a hydrogen-like model; (+1/0) shallow, about 0.012 eV from the conduction-band bottom by a hydrogen-like model.", "At a charge of +2, it has 6 O at 2.24 to 2.45 Å, 1 Zn at 2.57 Å and 2 Cd at 2.68 Å.", "In DD-RSH-CAM some of the charge is in a band at a charge of +1, so that state is left out.", "No run was made at a negative charge, since the search stops where PBEsol shows no level of the defect's own for more electrons, so such a state isn't ruled out.", "These further numbers aren't settled. A state at a charge of +1 isn't counted, since some of the charge is in a band. If it is counted, then by DD-RSH-CAM's own states, at +2 and +1, (+2/+1) lies 0.05 eV inside the conduction band. The energy of so spread an electron depends on the cell. At its one k-point, the perfect crystal's lowest empty level lies 0.94 eV above the conduction-band bottom, and the electron gains up to 0.27 eV by exchange with itself.", "A shallow level's depth isn't the hybrid's own, since the model takes its mass and permittivity from the study in r²SCAN. In our tests on nine oxides of Zn, Cd or main-group metals, DD-RSH-CAM's gap was always wider than the measured one, by 0.7 eV on average. So this gap may be too wide, and levels may lie nearer one edge or both than is given."], "on_the_method": {"known_error": "This sort of defect wasn't checked systematically, but donors' levels deeper than 0.1 eV were 0.4 eV from measured ones on average, and anion vacancies' 0.2 eV."}}, "run_times": {"this_property": ["Our DFT code, r²SCAN DFPT permittivity and Born charges with their ground state (16 atoms, 160 k-points, 990-point k-mesh for the density and further k-points of its own for the field's response): 2.2 min on 16 vCPUs (AMD EPYC).", "Our DFT code, RPA@r²SCAN dielectric matrix at one q-point with its ground state (16 atoms, 2 k-points, 1,002 empty bands, 150 eV screening cutoff): 21 s on 16 vCPUs (AMD EPYC).", "Our DFT code, DD-RSH-CAM single point (16 atoms, 64 k-points): 3.0 min on 16 vCPUs (AMD EPYC).", "Our DFT code, r²SCAN single point (16 atoms, 48 k-points): 9 s on 4 vCPUs (AMD EPYC 9R45).", "Our DFT code, HSE06 single point (16 atoms, 64 k-points): 3.6 min on 16 vCPUs (AMD EPYC 7R43).", "Our DFT code, r²SCAN single point with band energies (16 atoms, 72 k-points, bands at 4 k-points): 23 s on 4 vCPUs (Intel Xeon 6975P-C).", "Our DFT code, r²SCAN DFPT permittivity and Born charges with their ground state (16 atoms, 36 k-points): 8.4 min on 4 vCPUs (AMD EPYC 9R45).", "Our DFT code, r²SCAN DFPT Γ-point phonons with their ground state (16 atoms, 36 k-points): 23 min on 16 vCPUs (AMD EPYC).", "pydefect, finite-size charge corrections, 7 runs: 2 to 3 s each on 4 vCPUs, summing to 16 s.", "Its runs, timed or not, include those on the perfect crystal, and the semilocal search for the defect's structures."]}}